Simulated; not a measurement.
{"step": "PtO(Cp)* → PtO* + (Cp)*", "abbreviations": {"Cp": "cyclopentadienyl, C5H5"}, "face": "Pt(111)", "about": "Part of a network of reactions for the thermal atomic layer deposition of Pt on itself. The slab was cut from the crystal at rev-vdW-DF2's lattice (a = 3.954 Å), and is 6.8 Å thick, with its lowest 50% of atoms held. In rev-vdW-DF2's tests of this slab with Cl, CO and an adatom, a finer k-mesh than the energies' moved an energy of adsorption by up to 0.02 eV (1.5%), a wider cell (where the site was the same) by 0.03 eV (1.7%), and more held layers by 0.04 eV (2.7%), where the percentages are of those energies' mean size.", "method": "Plane-wave PAW DFT in our DFT code. rev-vdW-DF2 made the structures and vibrations, from starts that learned potentials proposed, and r²SCAN+rVV10, optB88-vdW and RPBE are single points on those structures. optB88-vdW is close kin to rev-vdW-DF2, so their agreement shows little, and RPBE has no dispersion, so it binds large fragments too weakly. A star marks what is adsorbed. Each fragment is alone in its cell on a clean face, where a film that grows is crowded and rough. Energies are electronic, with no zero-point energy unless they say so. The slab is Pt76, with its lowest 38 atoms held, in a cell of 1.29 nm² by 22.5 Å, with a dipole correction. Its k-mesh is 2×2 shifted for structures and 3×3 shifted for energies, which are extrapolated from a Gaussian smearing of 0.2 eV. Each energy had a search for lower electronic states. rev-vdW-DF2's also tested for a magnet, and the other methods have spin only where it found one. Wavenumbers are with the slab held still, so by the reduced mass the stretch of a bond to one of its atoms is too low, by up to about half where that atom is much the lighter. Reactants and products are each at their lowest found, and apart, from runs that aren't among those timed here. Atoms count as bonded within 1.22 times the sum of their covalent radii plus 0.1 Å, and hollows of different stacking aren't told apart.", "search": "The learned potential PET-MAD began 32 scans, and refined the lowest, which it also tried at 24 other places. Another learned potential climbed from 32 copies of the lowest tops. DFT tried 4 of the lowest paths, and a lower one may exist. Moves between sites and conformers are taken to be faster than the step. One calculator jumped between all these structures, which is the likely cause of any warning on its trajectory's energy.", "known_errors": ["Against 15 barriers of small molecules on Ru, Rh, Ir and NiAl, derived from measurements (three are those of functionals that match molecular beams, one of them RPBE), the mean absolute error was 0.41 eV (46% of the mean size) in rev-vdW-DF2, 0.50 (55%) in r²SCAN+rVV10, 0.35 (39%) in optB88-vdW and 0.16 (18%) in RPBE. On average rev-vdW-DF2 put the 7 from the gas 0.56 eV (77%) too low, the 5 splittings on the surface 0.29 eV (31%) too low and the 3 recombinations 0.28 eV (22%) too high. In rev-vdW-DF2, 29 differences between them of over 0.2 eV (0.87 on average) were 58% off, and 86% had the right sign. So rev-vdW-DF2 missed our pass mark (0.2 eV and 25%, with differences under 50% off and 85% right in sign). RPBE met it. Trends between faces are barely tested. No measured case had a halogen, a precursor or a large ligand, or was on Mo or a silicide.", "In all 26 whole reactions that were checked against tabulated enthalpies (of metal halides, carbonyls and RuO₄), all four methods put the way from the gaseous precursor to the film too far uphill, by a mean 1.6 to 1.9 eV a molecule (47% to 57% of the mean size). Their spread doesn't show this error, and how it's shared among the steps is unknown.", "A random 162 steps were searched again on PET-MAD alone, about three times as hard and from another seed. In rev-vdW-DF2 its top was over 0.1 eV lower (about 14% of a typical barrier) in 24, and that much higher in 11. Only 10 of the lower ones were converged saddles that lead to the products, and those were at most 0.5 eV lower.", "As a test of the program alone, VASP made r²SCAN+rVV10 single points on the same structures for 1099 steps of smaller fragments without spin. Its barriers differed from our DFT code's by a mean 0.004 eV (0.6% of their mean size), and by at most 0.03."], "outcome": "The top is a saddle that was converged on DFT's forces, with a negative curvature along its mode. DFT relaxations from its two sides gave the structures before and after it. Those could stop at 0.05 eV/Å, so either may be a shelf and no true minimum.", "top_above_the_reactants_eV": {"rev-vdW-DF2": 0.68, "r²SCAN+rVV10": 0.68, "optB88-vdW": 0.69, "RPBE": 0.71, "range": "0.03 eV, 4% of their mean size (0.01 eV without RPBE)"}, "reaction_energy_eV": {"rev-vdW-DF2": -0.3, "r²SCAN+rVV10": -0.16, "optB88-vdW": -0.3, "RPBE": -0.6, "range": "0.44 eV, 129% of their mean size (0.14 eV without RPBE)", "signs": "agree"}, "rates": {"about": "By transition-state theory, at kT/h over the highest in free energy of the top and the two sides, with no tunnelling, diffusion or count of equivalent paths. Where two fragments meet, a constant is per site, and is to be multiplied by both coverages. The adsorbate's atoms vibrate harmonically on a rigid slab, with imaginary modes and those under 50 cm⁻¹ raised to that, which understates the entropy of what is loosely bound.", "°C": [200, 300, 400], "forward": {"rev-vdW-DF2_zero_point_change_to_the_top_eV": -0.03, "rev-vdW-DF2_prefactor_over_the_top_at_300_°C_per_s": "1.5e+13", "log10_rate_constant_per_s": {"rev-vdW-DF2": [6.2, 7.4, 8.3], "r²SCAN+rVV10": [6.2, 7.5, 8.4], "optB88-vdW": [6.1, 7.4, 8.3], "RPBE": [5.8, 7.2, 8.1], "range": [0.4, 0.3, 0.3], "range_without_RPBE": [0.1, 0.1, 0.1]}}, "backward": {"rev-vdW-DF2_zero_point_change_to_the_top_eV": -0.04, "rev-vdW-DF2_prefactor_over_the_top_at_300_°C_per_s": "3.7e+12", "log10_rate_constant_per_s": {"rev-vdW-DF2": [2.5, 4.3, 5.5], "r²SCAN+rVV10": [3.9, 5.5, 6.5], "optB88-vdW": [2.4, 4.2, 5.5], "RPBE": [-1.1, 1.3, 3.0], "range": [5.0, 4.2, 3.5], "range_without_RPBE": [1.5, 1.3, 1.0]}}}, "in_rev-vdW-DF2": {"apart": {"PtO(Cp)*": "Pt to 3 Pt; C to 1 Pt (×4); O to 1 Pt", "PtO*": "Pt to 3 Pt", "(Cp)*": "C to 1 Pt (×5)"}, "along_the_path": {"before": {"eV_against_the_top_on_the_structures_mesh": -0.35, "parting_Pt1–C8_Å": 2.18, "bonded": "Pt to 2 Pt; C to 1 Pt (×5); O to 1 Pt"}, "top": {"eV_against_the_top_on_the_structures_mesh": 0.0, "parting_Pt1–C8_Å": 2.61, "bonded": "Pt to 4 Pt; C to 1 Pt (×5); O to 1 Pt"}, "after": {"eV_against_the_top_on_the_structures_mesh": -0.16, "parting_Pt1–C8_Å": 3.09, "bonded": "Pt to 4 Pt; C to 1 Pt (×5); O to 1 Pt"}}, "at_the_top": {"bonds_to_the_slab_Å": {"Pt1–Pt(s)": [2.58, 2.61, 3.07, 3.07], "C2–Pt(s)": [2.14], "C4–Pt(s)": [2.25], "C6–Pt(s)": [2.17], "C8–Pt(s)": [2.17], "C10–Pt(s)": [2.49], "O12–Pt(s)": [2.0]}, "own_bonds_Å": {"C2–C4": 1.48, "C4–C6": 1.43, "C6–C8": 1.5, "C2–C10": 1.44, "C8–C10": 1.46, "Pt1–O12": 1.88}, "bader_charge_e": -0.21, "bader_charges_e": {"Pt1": 0.34, "C2": -0.05, "C4": -0.05, "C6": -0.05, "C8": -0.11, "C10": -0.04, "O12": -0.67}, "work_function_eV": {"clean": 5.95, "with_it": 4.95}, "d_band_centre_of_the_bonded_atoms_when_clean_eV": -2.18, "largest_move_of_a_slab_atom_Å": 0.19, "wavenumbers_cm-1": "123i 53 84 117 143 167 200 273 327 341 416 558 580 602 752 761 791 807 818 884 901 917 952 976 1029 1047 1201 1238 1287 1329 1353 2661 3076 3096 3108 3118", "structure_Å": "Pt1 0.00 0.00 2.01; C2 -1.26 4.79 2.17; H3 -1.69 5.68 2.64; C4 0.20 4.55 2.19; H5 0.92 5.29 2.54; C6 0.42 3.14 2.21; H7 1.32 2.66 2.61; C8 -0.90 2.44 2.18; H9 -1.08 1.59 2.90; C10 -1.91 3.51 2.22; H11 -2.95 3.35 2.51; O12 1.09 -1.53 2.05; Pt(s) 1.45 -1.93 0.12; Pt(s) 1.23 0.95 -0.08; Pt(s) -1.45 1.95 0.14; Pt(s) -1.27 -0.84 -0.07; Pt(s) -1.85 4.84 0.12; Pt(s) 0.83 3.77 0.17"}}, "notes_on_the_results": {"doubts": ["PtO(Cp)* has a ring that lies on the slab, and holds its Pt by only one carbon, so it's well on the way to splitting."]}, "run_times": ["a search for a fragment's poses with the learned potential PET-MAD (88 atoms): 751 s on 16 vCPUs (AMD EPYC).", "a search for a step's saddles with the learned potential PET-MAD (88 atoms): 1,380 s on 16 vCPUs (AMD EPYC).", "rev-vdW-DF2 search for a saddle and its ends in our DFT code, with the learned potential PET-MAD choosing the steps, 2 runs (88 atoms): 965 to 2,268 s each on 16 vCPUs (AMD EPYC, Intel Xeon).", "rev-vdW-DF2 relaxation of a slab in our DFT code (76 atoms): 85 s on 16 vCPUs (Intel Xeon).", "rev-vdW-DF2 single point on a slab in our DFT code, with a search for lower electronic states, 3 runs (76 to 88 atoms): 46 to 794 s each on 16 vCPUs (AMD EPYC, Intel Xeon).", "r²SCAN+rVV10 single point on a slab in our DFT code, with a search for lower electronic states, 2 runs (76 to 88 atoms): 208 to 274 s each on 16 vCPUs (AMD EPYC, Intel Xeon).", "optB88-vdW single point on a slab in our DFT code, with a search for lower electronic states, 2 runs (76 to 88 atoms): 70 to 71 s each on 16 vCPUs (AMD EPYC).", "RPBE single point on a slab in our DFT code, with a search for lower electronic states, 2 runs (76 to 88 atoms): 65 to 78 s each on 16 vCPUs (AMD EPYC).", "searches for saddles and their ends with a learned potential, and not DFT (88 atoms): 32 s on one shared H100.", "rev-vdW-DF2 force constants of an adsorbate by finite differences in our DFT code, 2 runs (88 atoms): 1,040 to 1,415 s each on 16 vCPUs (Intel Xeon)."]}